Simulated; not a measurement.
{"formula": "ScSnO2F", "space_group": "P4mm", "property": "band gap", "method": {"name": "HSE06, without phonons or spin–orbit coupling, but for the values that name the coupling", "program": "dft", "known_error": "In our tests on 31 oxides and halides of Zn, Cd, Ga, In, Ge, Sn or Sb, HSE06's gap was nearly always narrower than the measured one, by 0.55 eV on average."}, "notes": ["The change that spin–orbit coupling makes to the gap is from HSE06 made self-consistent with it."], "values": {"band_gap_eV": 3.0, "gap_type": "indirect", "valence_top_at": "R", "conduction_bottom_at": "Z", "least_direct_gap_eV": 3.61, "least_direct_gap_at": "Z", "band_gap_with_spin_orbit_eV": 2.98, "least_direct_gap_with_spin_orbit_eV": 3.59}, "structure": {"cell": {"a": 3.947, "c": 4.719}, "sites": [["Sc", "1a", 0, 0, 0], ["Sn", "1b", 0.5, 0.5, 0.3815], ["O", "2c", 0.5, 0, 0.1313], ["F", "1a", 0, 0, 0.5843]], "relaxed_in": "r²SCAN", "starting_structure": "a calculated one from the Open Quantum Materials Database"}, "ground_state": {"method": "r²SCAN", "program": "dft", "energy_above_hull_meV_per_atom": 128, "band_gap_eV": 2.48, "band_gap_with_spin_orbit_eV": 2.47, "magnetic_order": "none"}, "run_times": {"this_property": ["HSE06 single point (5 atoms, 128 k-points): 6 s on 16 vCPUs (AMD EPYC).", "HSE06 single point with band energies (5 atoms, 54 k-points, bands at 2 k-points): 6 s on 16 vCPUs (AMD EPYC).", "HSE06+SOC single point with band energies (5 atoms, 54 k-points, bands at 2 k-points): 18 s on 16 vCPUs (AMD EPYC).", "Together these used 8.0 vCPU-minutes."]}}